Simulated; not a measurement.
{"formula": "GaVMoO6", "space_group": "P4_2nm", "property": "magnetic ground state among collinear orders", "method": {"name": "r²SCAN+U (U = 1 eV on V and 2.7 eV on Mo)", "program": "dft", "known_error": "On oxides and halides with a U in our tests, it told rightly whether a magnet has a net moment or is an antiferromagnet in 158 of 184, missed measured ordered moments by 0.3 μB on average, and gave an order to 10 of 11 that really have none. Its competing phases and elements may have used any of our builds. Put on one zero, their energies agreed within 0.13 meV per atom in nine of ten, but about one magnetic run in fifty ended in another state."}, "notes": ["The moments are spins alone, and a site's is that within a sphere whose radius is about 0.4 of its atom's shortest bond. That holds only a third to three quarters of a 4d or 5d ion's spin.", "A label such as O2 counts that element's sites, in the structure's order.", "The gap in r²SCAN+U may be too narrow, but a U on Mo or W can also open a gap in a crystal that is really a metal.", "A U can give moments to a compound with one d electron that really has none, as it does the metal SrVO₃, and VO₂, whose ions really pair."], "caution": "Some of these results are doubtful; see the notes after them.", "values": {"magnetic_order": "antiferromagnetic", "kind_of_order_is_decided_in_this_method": true, "net_moment_μB_per_formula_unit": 0.0, "site_moments_μB": {"V": [0.84, -0.84], "Mo": [0.55, -0.55], "O2": [0.03, -0.03], "O3": [0.03, -0.03]}, "list_of_orders": [{"order": "the ground state's order (spins opposed in none of the Mo–V pairs at 3.00 Å, half at 3.55 Å, all of the V–V pairs at 4.50 Å and all of the Mo–V pairs at 6.15 Å)", "energy_meV_per_magnetic_atom": -0.8}, {"order": "parallel spins", "energy_meV_per_magnetic_atom": 0}, {"order": "spins opposed in none of the Mo–V pairs at 3.00 Å, half at 3.55 Å, half of the V–V pairs at 4.50 Å and all of the Mo–V pairs at 6.15 Å", "energy_meV_per_magnetic_atom": 1.7}, {"order": "spins opposed in all of the Mo–V pairs at 3.00 Å, none at 3.55 Å, none of the V–V pairs at 4.50 Å and all of the Mo–V pairs at 6.15 Å", "energy_meV_per_magnetic_atom": 4.0}, {"order": "Mo opposed to V (spins opposed in all of the Mo–V pairs at 3.00 Å, all at 3.55 Å, none of the V–V pairs at 4.50 Å and all of the Mo–V pairs at 6.15 Å)", "energy_meV_per_magnetic_atom": 13.9}]}, "structure": {"cell": {"a": 4.502, "c": 9.159}, "sites": [["Ga", "2a", 0, 0, 0], ["V", "2a", 0, 0, 0.3369], ["Mo", "2a", 0, 0, 0.665], ["O", "4c", 0.1957, 0.1957, 0.4982], ["O", "4c", 0.201, 0.201, 0.1691], ["O", "4c", 0.2054, 0.2054, 0.8336]], "relaxed_in": "r²SCAN+U (U = 1 eV on V and 2.7 eV on Mo)", "starting_structure": "a calculated one from the Alexandria database"}, "ground_state": {"method": "r²SCAN+U", "program": "dft", "energy_above_hull_meV_per_atom": 18}, "notes_on_the_results": {"notes": ["By their coarse meshes of k-points, the list's energies can be several meV off.", "Spins are parallel out to 3.00 Å, and opposed in half of the Mo–V pairs at 3.55 Å and in all of the Mo–Mo pairs at 4.50 Å.", "This is the lowest state found from 15 collinear starts. The list's distances and energies, per V or Mo atom, are from rougher runs with fewer k-points, on the structure relaxed from parallel spins. With the full k-points, and relaxed only where that promised a gain, this state lies 0.8 meV per V or Mo atom below parallel spins. Relaxing this order promised next to no gain, so its structure is the one to which the parallel start relaxed. The list leaves out further states, from +2.3 up.", "The electrons with a U may settle in several states, and this is the lowest that a search found in this cell."]}}